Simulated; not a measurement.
{"formula": "AgTaO3", "space_group": "R-3c", "property": "relaxed structure and ground state", "method": {"name": "AM05", "program": "VASP 6.6.1", "in_general": "The crystal is relaxed with density functional theory in VASP, a plane-wave PAW code, using AM05, a GGA functional, with spin. DFT starts from a learned potential's guess (PET-MAD or PET-OMat) where that lies near the starting structure, and from the starting structure too where the guess goes far. A few collinear magnetic orders are tried wherever a moment survives, and the relaxation keeps the starting symmetry unless such an order lowers it. All this is at 0 K, for perfectly ordered crystals, without zero-point energy, spin–orbit coupling, a Hubbard U or long-range dispersion forces. VASP gives the energies, forces and stresses, and our own optimiser moves the atoms and the cell, with the stress corrected for the finite cutoff."}, "structure": {"cell": {"a": 5.485, "c": 13.818}, "sites": [["Ag", "6a", 0, 0, 0.25], ["Ta", "6b", 0, 0, 0], ["O", "18e", 0.4342, 0, 0.25]], "relaxed_in": "AM05", "starting_structure": "a measured one from the Crystallography Open Database", "before_relaxation": {"space_group": "R3c", "cell": {"a": 5.528, "c": 13.716}, "sites": [["Ag", "6a", 0, 0, 0], ["Ta", "6a", 0, 0, 0.2492], ["O", "18b", 0.0097, 0.4499, 0.4982]]}}, "values": {"volume_Å3_per_atom": 12.0, "density_g_per_cm3": 9.32, "band_gap_eV": 1.8, "least_direct_gap_eV": 1.9, "magnetic_order": "none"}, "measured": ["Measured at an unlisted temperature, in space group R3c: a = 5.528 Å and c = 13.716 Å (Zeitschrift für Kristallographie 177, 53, 1986; COD 8103400). The relaxed volume is 0.8% smaller. The relaxed crystal is more symmetric than the measured one: its cell's shape differs by strains of up to 1.0%, and its atoms are displaced by up to 0.08 Å."], "notes_on_the_results": {"notes": ["Relaxed AgTaO₃: space group R-3c, 10 atoms in the primitive cell, 12.00 Å³ per atom, 9.32 g/cm³", "The crystal began in space group R3c with 10 atoms in the primitive cell, and ended within 0.03 Å of this higher symmetry.", "Neighbours: Ag has 9 O (3 at 2.38 and 6 at 2.82 Å) [3 more O at 3.10 Å]. Ta has 6 O at 1.99 Å [TaO₆ octahedron]. O has 2 Ta at 1.99 Å (159° apart) and 3 Ag (1 at 2.38 and 2 at 2.82 Å). The shortest Ag–Ta distance is 3.37 Å, Ag–Ag 3.92 Å and Ta–Ta 3.92 Å.", "Elemental O couldn't be calculated in AM05, so there is no formation energy.", "Magnetism: no moments survive from a start with parallel spins.", "Band gap (AM05): 1.80 eV, indirect, from a point near k = (0.5, 0, 0.03) to the zone-boundary point k = (0, 0.5, 1). The least direct gap is 1.90 eV, at the zone-boundary point k = (0, 0.5, 1). Here k is in the reciprocal axes of the conventional cell."]}, "run_times": {"this_calculation": ["VASP, AM05 single point (10 atoms, 50 k-points, spin-polarised, light settings): 75 s on 16 vCPUs (Intel Xeon).", "The learned potential PET-OMat, finite-difference Hessian to precondition DFT's relaxation, 2 runs (10 atoms): 10 to 11 s each on 4 vCPUs (AMD EPYC).", "VASP, AM05 relaxation, 2 runs (10 atoms): 1.7 min (196 k-points, 3 steps) and 2.5 min (50 k-points, 7 steps) on 16 vCPUs.", "VASP, AM05 single point with band energies (10 atoms, 108 k-points, bands at 80 k-points): 2.7 min on 16 vCPUs (AMD EPYC).", "Together these used 2.2 vCPU-hours."]}}